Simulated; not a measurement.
{"formula": "BaZnP2O7", "space_group": "P-1", "property": "point defect", "of": {"defect": "Al on Zn's site"}, "method": {"name": "r²SCAN supercell at one k-point, searched from several starting structures in PBEsol, corrected for its size, and set against HSE06's band edges", "program": "VASP 6.6.1, with our DFT code for the band edges and the permittivity, and pydefect 0.10.1 for the correction"}, "notes": ["Charges from +1 to −1 were calculated, in a supercell of 88 atoms whose images lie 10.3 Å apart. There, at one mean-value k-point, away from Γ, VASP relaxed twelve defect structures with PBEsol, and then, with r²SCAN, the best at each charge that the defect held. A relaxation stops, often at its first step in the second functional, once it is predicted to gain under 4 meV more in the first or 8 meV in the second, and that gain is counted. One that runs out of steps may have up to 50 meV left. The size correction (after Kumagai and Oba) uses a static permittivity of 7.0 to 10.5 by axis.", "The remaining notes are on the crystal's structure and ground state.", "The gap in r²SCAN is typically 20 to 30% too narrow, by our tests."], "caution": "Some of these results are doubtful; see the notes after them.", "structure": {"cell": {"a": 5.311, "b": 7.357, "c": 7.595, "alpha": 102.57, "beta": 92.5, "gamma": 94.11}, "sites": [["Ba", "2i", 0.2018, 0.2765, 0.4317], ["Zn", "2i", 0.2007, 0.1119, 0.8946], ["P", "2i", 0.2972, 0.7689, 0.2855], ["P", "2i", 0.2949, 0.6887, 0.8998], ["O", "2i", 0.0677, 0.8857, 0.2974], ["O", "2i", 0.1112, 0.8447, 0.9061], ["O", "2i", 0.2153, 0.5218, 0.7534], ["O", "2i", 0.2702, 0.6275, 0.0901], ["O", "2i", 0.2951, 0.6521, 0.426], ["O", "2i", 0.4315, 0.2311, 0.1031], ["O", "2i", 0.4559, 0.1087, 0.7033]], "relaxed_in": "r²SCAN", "starting_structure": "a measured one from the Crystallography Open Database"}, "values": {"host_band_gap_eV": 6.51, "stable_charges": [1, 0, -1], "transition_levels": [{"charges": "+1/0", "above_valence_band_eV": 5.33, "below_conduction_band_eV": 1.18, "kind": "electron localised at the defect"}, {"charges": "0/-1", "above_valence_band_eV": null, "below_conduction_band_eV": null}], "formation_energy_with_fermi_level_at_valence_band_top_eV": {"+1": -3.13, "0": 2.2, "-1": 8.23}, "formation_energy_with_fermi_level_in_mid_gap_eV": 0.12, "growth_for_these_energies": {"favours_the_defect": "most", "chemical_potentials_from_elements_at_0_K_eV": {"Al": -3.65, "Zn": -0.42}, "in_equilibrium_with": ["solid BaZn₂(PO₄)₂ from the Materials Project", "solid Ba₂P₂O₇ from the Materials Project", "solid ZnP₂ from the Materials Project", "solid BaAl₂(P₂O₇)₂ (structure by analogy)"]}, "unpaired_electrons": {"+1": 0, "0": 1, "-1": 0}, "capture_of_a_carrier": {"charge_before": 0, "captures": "hole", "zero_phonon_line_eV": 5.33, "relaxation_energy_eV": 1.95, "mean_phonon_energy_meV": 56, "huang_rhys_factor": 34.7, "classical_barrier_to_nonradiative_capture_eV": 1.47, "emission_peak_if_radiative_eV": 3.38, "emission_width_at_300_K_eV": 0.87}}, "ground_state": {"method": "r²SCAN", "program": "our DFT code", "energy_above_hull_meV_per_atom": 0, "magnetic_order": "none"}, "notes_on_the_results": {"notes": ["Aligned by the mean electrostatic potential, HSE06's valence-band top lies 0.87 eV below r²SCAN's, and its conduction-band bottom 0.40 eV above r²SCAN's, whose gap is 5.24 eV with the supercell's settings. Unless it is said below, a deep level stays put while those edges move, so its depth changes by that edge's shift.", "At the level (+1/0) the electron is localised on a single Zn (one with 4 O neighbours). Its energy is taken from the orbital that it fills, in the distorted cell with that orbital empty, since r²SCAN would spread it out, and moves with the conduction-band bottom from r²SCAN to HSE06. The level (0/−1) isn't settled, since if the localised electron comes out too deep, it comes out too near the conduction band. The crossing (+1/−1) doesn't depend on that, and lies 5.68 eV above the valence-band top.", "At a charge of +1, it has 5 O at 1.80 to 2.01 Å, where Zn had 5 O at 1.96 to 2.28 Å. At a charge of −1, it has 4 O at 1.82 to 1.97 Å, where Zn had 5 O at 1.96 to 2.28 Å (of which 1 O is now 3.48 Å away), and lies 0.4 Å off the site, and 2 O atoms have moved 1.1 to 1.3 Å off their sites. At a charge of 0 the defect has the localised electron. 60% of its orbital is on one Zn, with 24% in all on three O nearby. The Zn's 4 bonds to O, of 1.94 to 2.09 Å, lengthen by between 0.10 and 0.54 Å. The Zn moves 0.36 Å relative to those neighbours.", "At a charge of 0 the defect can capture a hole from the valence-band top, which frees 5.33 eV. The atoms then move, by 4.6 amu^½ Å in mass-weighted distance, and give 1.95 eV to phonons, so the emission peaks at 3.38 eV. Of that relaxation, 0.35 eV is the correction for the cell's size, mostly for the ions' polarisation beyond it. The motion and its forces are only those within the cell. By the forces that set off that motion, the phonons' mean energy is 56 meV, and so the Huang–Rhys factor is 35. That makes the band 0.78 eV wide at half its height in the cold, and 0.87 eV at 300 K. The two states' parabolas cross 1.5 eV up, which is the classical barrier to capture without light. Any error in HSE06's gap passes into these energies. Stiff modes rule the phonons' mean energy, so the Huang–Rhys factor is a lower bound. The hole is taken from its band's edge, though by this method it first traps itself in this crystal, by 0.73 eV, which would lower the zero-phonon line by as much. In our tests in GaN, this method's emission peaks were 0.15 to 0.9 eV too low.", "By this method an electron also traps itself in the perfect crystal, by 0.44 eV, so no more than the rest of its depth binds it to the defect.", "These numbers aren't settled, and are only for information. Counted from the valence-band top, the runs put the level (0/−1) at 6.04 eV.", "O₂ is taken as no richer than at 1000 K and 1 bar, and all else is at 0 K. With the Fermi level less than 3.13 eV above the valence-band top its energy is below zero, so it would form until it had pushed the Fermi level back.", "The charge 0 may not be stable, since its electron moves with a band edge that may lie far beyond HSE06's. Only the nearest neighbours are listed, so longer bonds may be left out. HSE06 often makes so wide a gap too narrow, by a few tenths of an eV or, in the widest, by over 2 eV, so levels may lie further from one edge or both than is given, and one just inside the true gap may be missed. The edges' error also passes into the formation energies of charged states, and of those with a shallow or localised carrier."], "on_the_method": {"known_error": "Twenty donors' levels were 0.15 eV from measured ones on average, but the seven deeper than 0.1 eV were 0.4 off and the worst 1.4; formation energies were 0.5 eV off for Schottky and Frenkel pairs, nearly all in halides, and a like calculation of neutral oxygen vacancies was 0.8 eV off."}}, "run_times": {"this_property": ["Our DFT code, r²SCAN single point (22 atoms, 36 k-points): 15 s on 4 vCPUs (AMD EPYC).", "Our DFT code, HSE06 single point with band energies (22 atoms, 24 k-points, bands at 1 k-point): 89 s on 16 vCPUs (AMD EPYC).", "Our DFT code, r²SCAN single point with band energies (22 atoms, 72 k-points, bands at 4 k-points): 10 s on 16 vCPUs (AMD EPYC).", "Our DFT code, r²SCAN DFPT Γ-point phonons, permittivity and Born charges with their ground state (22 atoms, 36 k-points, further k-points of its own for the field's response): 50 s on 16 vCPUs (AMD EPYC).", "pydefect, finite-size charge corrections, 15 runs: 2 to 3 s each on 4 vCPUs (Intel Xeon), summing to 31 s.", "Its runs, timed or not, include those on the perfect crystal, and any on an element, but not those behind its hull of competing phases."]}}